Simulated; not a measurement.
{"formula": "Cu3Au", "space_group": "Pm-3m", "property": "optical response and colour of a metal", "method": {"name": "r²SCAN", "program": "dft", "known_error": "In our tests on 21 metals, its reflectance near 633 nm missed the measured one by 4 percentage points in the median, but by 19 to 28 in copper, TiN and AuAl₂, and in an earlier test by 38 in VN."}, "notes": ["The spectrum is that of independent particles, without local fields or spin–orbit coupling. The free electrons' damping isn't calculated, but taken as 0.1 eV. The transitions between bands are smeared by 0.1 eV, and their lifetimes, which would smooth peaks and dips, are left out.", "A reflectance is a flat surface's at normal incidence, and the colour is that of its mirror reflection in daylight. They and ε are means over polarisations. The film is free-standing and has that mean ε, and the sunlight is AM1.5G. The sphere is far smaller than the wavelength, and a value for a range is a mean over photon energy.", "r²SCAN puts the filled d bands of Cu and Au too high, so any transitions from them begin too low, in a true metal by some tenths of an eV.", "The lowest plasmon is taken as the first energy at which ε₁ rises through zero with an ε₂ under 2, or under 5 if that zero is sharp."], "values": {"unscreened_plasma_energy_of_free_electrons_eV": 7.58, "lowest_plasmon_eV": null, "interband_onset_eV": null, "reflectance_percent": {"450 nm": 53, "550 nm": 64, "633 nm": 70, "650 nm": 71}, "permittivity_at_633_nm": {"ε1": -10, "ε2": 8.9}, "interband_ε2": {"0.5 eV": 100, "0.75 eV": 35, "1 eV": 14, "1.25 eV": 5.9, "1.5 eV": 3.0, "2 eV": 8.3, "3 eV": 7.2, "5 eV": 5.1}, "plasmonic_quality_−ε1/ε2_at_633_nm": 1.1, "colour_CIELAB": {"L*": 84, "a*": 0, "b*": 10, "C*": 10}, "sunlight_absorbed_by_an_opaque_piece_percent": 22, "daylight_through_a_10_nm_film_percent": 39, "absorption_of_a_small_sphere_in_water_um2_per_um3": {"400 to 700 nm": 28, "700 to 1350 nm": 1.6}, "mean_interband_ε2_from_800_to_2500_nm": 23}, "structure": {"cell": {"a": 3.734}, "sites": [["Cu", "3c", 0, 0.5, 0.5], ["Au", "1a", 0, 0, 0]], "relaxed_in": "r²SCAN", "starting_structure": "a measured one from the Crystallography Open Database"}, "ground_state": {"method": "r²SCAN", "program": "dft", "energy_above_hull_meV_per_atom": 0, "magnetic_order": "none"}, "notes_on_the_results": {"notes": ["The mean ε₁ first rises through zero at 8.94 eV, but with an ε₂ of 2.4 that is too damped to count as a plasmon. With such a loss a zero counts only if its width is under a fifth of its energy, and this one's is 7.03 eV. The mean ε has no plasmon up to 20 eV.", "Up to 8 eV, the mean ε₂ of the transitions between bands has a local peak of 8.7 at 3.5 eV. It is already over 1 at 0.3 eV, the lowest energy that is looked at, so no onset is given.", "The absorption of a small sphere of it in water has no strong, clear peak between 0.5 and 5 eV, but rises to 87 μm² per μm³ by 5 eV. The sphere's plasmon needs ε₁ near −3.5 and a small ε₂."]}, "run_times": {"this_property": ["r²SCAN single point with independent-particle optics (4 atoms, 1,024 k-points, 18 empty bands): 2.4 min on 4 vCPUs (Intel Xeon)."]}}